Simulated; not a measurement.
{"formula": "Tl2SnS3", "space_group": "P-1", "property": "orbital make-up of the electronic states", "method": {"name": "r²SCAN+rVV10, with Löwdin's projections of the states", "program": "our DFT code", "known_error": "In our tests on 61 crystals, our DFT code and VASP agreed within 0.05 eV on a centre and 1 point on a share nine times in ten, but another choice of orbitals often changes a share by 10 to 60% of itself, and typically moves a centre by 0.1 eV, or by 0.3 for an early metal's d and 0.7 for a metal's p."}, "notes": ["Our DFT code projects the states on free atoms' orbitals, made orthogonal by Löwdin's method, and our own script averages over energy, so counts and shares are approximate.", "A shell's centre is the mean energy of the middle 80% of its filled states, over all its element's atoms, and its marks are the means around their 10% and 90% points. Its count includes its share of the bonds, so a formally empty shell has one too.", "Energies are from the valence-band top, and states are counted down to −17 eV. A shell may have gaps between its marks, so its centre is a mean and needn't be a level. Weight in a distant band can pull a mark far out, and the centre too.", "The shares of the highest filled and the lowest empty state are means over any states that are degenerate with them. Those within 0.3 eV can differ, since a flatter band nearby can outweigh that state.", "The rest of the states lies in shells that aren't named, such as most elements' outer s, or in no orbital, as between the atoms.", "These states are calculated without spin–orbit coupling, which would split Sn 5p and Tl 6p.", "The remaining notes are on the crystal's structure and ground state.", "The gap in r²SCAN+rVV10 is typically 20 to 30% too narrow, by our tests.", "With spin–orbit coupling a gap in r²SCAN+rVV10 is usually too narrow, so it needn't be nearer the real one than the gap without."], "caution": "The crystal's structure or ground state is in some doubt; see the notes after the results.", "structure": {"cell": {"a": 6.786, "b": 7.139, "c": 8.304, "alpha": 90.95, "beta": 71.98, "gamma": 65.09}, "sites": [["Tl", "2i", 0.1076, 0.0422, 0.1856], ["Tl", "2i", 0.2545, 0.302, 0.6215], ["Sn", "2i", 0.4263, 0.4431, 0.1975], ["S", "2i", 0.218, 0.5549, -0.0068], ["S", "2i", 0.2393, 0.715, 0.4361], ["S", "2i", 0.4979, 0.0991, 0.2427]], "relaxed_in": "r²SCAN+rVV10", "starting_structure": "a guess, made by putting other elements into another crystal's structure, and relaxing or resizing it with learned potentials"}, "values": {"filled_shells": {"Tl 6s": {"electrons_per_atom": 1.9, "centre_eV": -4.08, "lower_mark_eV": -5.6, "upper_mark_eV": -0.7}, "Tl 6p": {"electrons_per_atom": 0.9, "centre_eV": null, "lower_mark_eV": null, "upper_mark_eV": -0.9}, "Sn 5s": {"electrons_per_atom": 1.2, "centre_eV": -8.38, "lower_mark_eV": -13.8, "upper_mark_eV": -5.3}, "Sn 5p": {"electrons_per_atom": 2.0, "centre_eV": null, "lower_mark_eV": null, "upper_mark_eV": -2.2}, "S 3p": {"electrons_per_atom": 4.6, "centre_eV": -2.15, "lower_mark_eV": -5.3, "upper_mark_eV": -0.7}}, "shares_within_0.3_eV_of_the_valence_band_top_percent": {"S 3p": 72, "Tl 6s": 21, "Tl 6p": 5, "Sn 5p": 1, "the rest": 2}, "shares_within_0.3_eV_of_the_conduction_band_bottom_percent": {"Tl 6p": 33, "S 3p": 29, "Sn 5s": 22, "Sn 5p": 4, "Tl 6s": 1, "the rest": 10}, "shares_of_the_highest_filled_state_percent": {"S 3p": 70, "Tl 6s": 24, "Tl 6p": 3, "Sn 5p": 1, "the rest": 2}, "shares_of_the_lowest_empty_state_percent": {"Tl 6p": 46, "S 3p": 18, "Sn 5s": 10, "Sn 5p": 8, "Tl 6s": 1, "the rest": 17}}, "ground_state": {"method": "r²SCAN+rVV10", "program": "our DFT code", "energy_above_hull_meV_per_atom": 45, "magnetic_order": "none"}, "notes_on_the_results": {"notes": ["Part of Tl 6p lies far down, among the s bands, which pull its lower mark down to −12.6 eV, and can pull its centre too, which comes out at −3.91 eV, so neither is given as a value.", "Part of Sn 5p lies far down, among the s bands, which pull its lower mark down to −12.5 eV, and can pull its centre too, which comes out at −5.89 eV, so neither is given as a value.", "The remaining notes are on the crystal's structure and ground state.", "The crystal lies 45 meV per atom above another structure of this formula, one from our own calculations in space group Pnma.", "Another structure of this formula, a measured one (COD 1540278) in space group C2/m, lies 27 meV per atom below the crystal."]}, "run_times": {"this_property": ["Our DFT code, r²SCAN+rVV10 single point with density of states (12 atoms, 80 k-points, 630-point k-mesh for the density of states): 75 s on 16 vCPUs (Intel Xeon)."]}}